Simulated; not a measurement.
{"formula": "MnPt", "space_group": "P4/mmm", "property": "relaxed structure and ground state", "method": {"name": "r²SCAN+D4", "program": "dft", "in_general": "The crystal is relaxed with density functional theory in a plane-wave PAW code, using r²SCAN+D4, with spin. That is r²SCAN, a meta-GGA functional, with the D4 correction for dispersion forces. DFT starts from a learned potential's guess (PET-MAD or PET-OMat) where that lies near the starting structure, and from the starting structure too where the guess goes far. A few collinear magnetic orders are tried wherever a moment survives, and the relaxation keeps the starting symmetry unless such an order lowers it. All this is at 0 K, for perfectly ordered crystals, without zero-point energy, spin–orbit coupling or a Hubbard U. D4 adds an attraction between pairs of atoms, whose strength goes by their elements, their numbers of neighbours and their estimated charges, and a term for triples. For many elements the pairs' strength can change abruptly with the number of neighbours, which put steps of up to 40 meV per atom in the energies of their measured crystals as we scaled the cells. Such steps turned up with Be, Na, Mg, K, Ca, Cr, Mn, Fe, Co, Ni, Rb, Sr, Tc, Ru, Pd, In, Sn, Cs, Ba, Eu, Re, Os, Tl and Pb, though seldom with some of them. Smaller ones, of up to about 7 meV per atom, also turned up with some of the other elements, most often Mo and W.", "caveats": ["In our tests, without D4, r²SCAN made most magnetic metals' net moments too large, a few by over half. A weak moment can be several times too large, and even a large one may not be real."]}, "notes": ["In our tests, without D4, r²SCAN made most magnetic metals' net moments too large, a few by over half. A weak moment can be several times too large, and even a large one may not be real.", "The dispersion term of r²SCAN+D4 can change abruptly with an atom's number of neighbours. As we scaled measured crystals' cells, this put steps of up to 36 meV per atom in the energies of some with Mn. We didn't check this crystal or its elements' references for such a step. One could make its cell and energy wrong."], "structure": {"cell": {"a": 2.825, "c": 3.651}, "sites": [["Mn", "1a", 0, 0, 0], ["Pt", "1d", 0.5, 0.5, 0.5]], "relaxed_in": "r²SCAN+D4", "starting_structure": "a measured one from the Crystallography Open Database", "before_relaxation": {"space_group": "P4/mmm", "cell": {"a": 2.83, "c": 3.66}, "sites": [["Mn", "1a", 0, 0, 0], ["Pt", "1d", 0.5, 0.5, 0.5]]}}, "values": {"volume_Å3_per_atom": 14.57, "density_g_per_cm3": 14.25, "formation_energy_eV_per_atom": -0.757, "band_gap_eV": 0.0, "magnetic_order": "antiferromagnetic", "net_spin_moment_μB_per_formula_unit": 0.0, "largest_atomic_spin_moment_μB": 4.02}, "measured": ["Measured at an unlisted temperature: a = 2.830 Å and c = 3.660 Å (Philosophical Magazine, Serie 8 10, 291, 1964; COD 1523307). The relaxed volume is 0.6% smaller."], "notes_on_the_results": {"notes": ["Relaxed MnPt: space group P4/mmm, 2 atoms in the primitive cell, 14.57 Å³ per atom, 14.25 g/cm³", "Neighbours: Mn has 8 Pt at 2.71 Å and 4 Mn at 2.82 Å [cuboctahedron]. Pt has 8 Mn at 2.71 Å and 4 Pt at 2.82 Å [cuboctahedron].", "Formation energy: −0.757 eV per atom, from antiferromagnetic δ-Mn (space group Im-3m, not its usual form) and fcc Pt (space group Fm-3m).", "Magnetism: antiferromagnetic, with no net moment. Spins are opposed in all of the Mn–Mn pairs at 2.82 Å and in none at 3.65 Å. The spins form alternating (110) layers, 2.0 Å apart. The moments within atomic spheres, whose radii are about 0.4 of each atom's shortest bond and so grow with it, are Mn ±4.02 μB.", "This is the lowest state found from 14 collinear starts. On one structure close to the final one, rougher runs with fewer k-points give the states these energies in meV per Mn, by the share of Mn–Mn pairs that are opposed: this order (all at 2.82 Å and none at 3.65 Å), −251; all at 2.82 Å and all at 3.65 Å, −176; none at 2.82 Å and all at 3.65 Å, −55; parallel, 0. With each relaxed and with the full k-points, this state lies 191 meV per Mn below parallel spins. The list leaves out further states, from +19.7 up.", "Band gap (r²SCAN+D4): none, so it is a metal. Its electrons could fill whole bands, but these overlap the next by at least 1.92 eV. The density of states at the Fermi level, averaged over about 0.1 eV, is 0.09 per eV per atom."]}, "run_times": {"this_calculation": ["r²SCAN+D4 single point, 18 runs (spin-polarised): from 4 s (2 atoms, 288 k-points) to 15 s (4 atoms, 1,024 k-points, light settings) on 4 vCPUs (AMD EPYC), summing to 2.7 min.", "r²SCAN+D4 relaxation, 2 runs (spin-polarised): 11 s (4 atoms, 686 k-points, 6 steps) and 17 s (2 atoms, 2,880 k-points, 7 steps) on 4 vCPUs (AMD EPYC).", "r²SCAN+D4 relaxation, 3 runs (spin-polarised): from 5 s (4 atoms, 640 k-points, 7 steps) to 20 s (4 atoms, 3,528 k-points, 5 steps) on 16 vCPUs, summing to 39 s.", "r²SCAN+D4 single point (2 atoms, 1,728 k-points, spin-polarised, light settings): 5 s on 4 vCPUs (AMD EPYC).", "r²SCAN+D4 single point with band energies (4 atoms, 3,528 k-points, bands at 333 k-points, spin-polarised): 8 s on 16 vCPUs (AMD EPYC).", "Together these used 26 vCPU-minutes."]}}